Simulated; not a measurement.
{"formula": "SrHfV2O8", "space_group": "C2/m", "property": "electric field gradients and quadrupole couplings", "method": {"name": "r²SCAN", "program": "dft", "known_error": "In our tests on 74 crystals, 83 quadrupole couplings of various elements lay typically 10% from the measured ones, and within 25% four times in five, though small ones can be far off."}, "notes": ["The gradients are for atoms at rest. Vzz is the tensor's principal value of largest size. A coupling is the size of eQVzz/h, for the isotope's tabulated quadrupole moment Q (Stone, IAEA, INDC(NDS)-0833, 2021). A site's number counts its element's sites in the structure's order.", "Spin–orbit coupling is left out, which can move the gradients at and beside Hf. In our tests it moved some heavy elements' by next to nothing, and Bi's in Bi₂Se₃ by over half.", "The remaining notes are on the crystal's structure and ground state.", "In our tests on thirteen oxides of pentavalent V, the gap in r²SCAN was from 13% narrower than the measured one to 30% wider, and more often wider."], "caution": "Some of these results are doubtful; see the notes after them.", "values": {"sites": {"Sr": {"Vzz_1e21_V_per_m2": -6.84, "asymmetry": 0.88, "isotope": "87Sr", "quadrupole_coupling_size_MHz": 50.4, "highest_NQR_line_MHz": 7.86}, "Hf": {"Vzz_1e21_V_per_m2": -9.76, "asymmetry": 0.99, "isotope": "177Hf", "quadrupole_coupling_size_MHz": 796, "highest_NQR_line_MHz": 152}, "V": {"Vzz_1e21_V_per_m2": 1.68, "asymmetry": 0.54, "Vzz_axis": "at 70° to its shortest bond (to O)", "isotope": "51V", "quadrupole_coupling_size_MHz": 2.11, "highest_NQR_line_MHz": 0.439}, "O1": {"Vzz_1e21_V_per_m2": 2.43, "asymmetry": 0.54, "isotope": "17O", "quadrupole_coupling_size_MHz": 1.5, "highest_NQR_line_MHz": 0.429}, "O2": {"Vzz_1e21_V_per_m2": 0.47, "asymmetry": 0.62, "isotope": "17O", "quadrupole_coupling_size_MHz": 0.291, "highest_NQR_line_MHz": 0.082}, "O3": {"Vzz_1e21_V_per_m2": 2.75, "asymmetry": 0.24, "isotope": "17O", "quadrupole_coupling_size_MHz": 1.7, "highest_NQR_line_MHz": 0.505}}}, "structure": {"cell": {"a": 8.736, "b": 5.731, "c": 7.344, "beta": 91.18}, "sites": [["Sr", "2a", 0, 0, 0], ["Hf", "2c", 0, 0, 0.5], ["V", "4i", 0.366, 0, 0.7265], ["O", "4i", 0.2307, 0, 0.5578], ["O", "4i", 0.2875, 0, 0.9281], ["O", "8j", 0.025, 0.2449, 0.293]], "relaxed_in": "r²SCAN", "starting_structure": "a calculated one, made by putting other elements into a structure from the Materials Project or the Crystallography Open Database and relaxing it with the learned potential PET-OMat"}, "ground_state": {"method": "r²SCAN", "program": "dft", "energy_above_hull_meV_per_atom": 1, "magnetic_order": "none"}, "notes_on_the_results": {"notes": ["By Löwdin's projections, V's d orbitals hold 3.26 electrons, and dxy + dx²−y² − (dxz + dyz)/2 − dz² is +0.04, with z along the axis of Vzz. These counts move charge from anions to cations, so they compare only between sites with like neighbours, and to about 0.03 electron. A positive imbalance makes Vzz more positive, but uneven p orbitals, which aren't counted, often outweigh it.", "Where the asymmetry is near 1, Vzz's sign and axis say little."]}, "run_times": {"this_property": ["r²SCAN single point with electric field gradients (12 atoms, 245 k-points): 14 s on 4 vCPUs (AMD EPYC).", "r²SCAN single point (12 atoms, 245 k-points): 31 s on 4 vCPUs (AMD EPYC).", "Together these used 3.0 vCPU-minutes."]}}